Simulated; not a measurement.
{"formula": "Mg2MnSe3", "space_group": "Imm2", "property": "effective masses", "method": {"name": "r²SCAN+rVV10 without spin–orbit coupling or phonons, as the bare bands' conductivity masses, averaged over each edge's carriers at 300 K", "program": "The DFT code and BoltzTraP2 26.3.1", "known_error": "We have no test on magnets, whose masses depend strongly on the functional."}, "notes": ["A carrier's mass is the harmonic mean over directions.", "The distance to the next band is the least at one k-point, among the states within 0.1 eV of the edge.", "The masses are averaged over magnetic domains.", "The moments are held in their order, which a real crystal may have lost at 300 K. Another order, even of nearly the same energy, can halve or double a heavy mass.", "The remaining notes are on the crystal's structure and ground state.", "Without a U, the gap in r²SCAN+rVV10 of a compound with moments on an open d shell can be several times too narrow.", "r²SCAN+rVV10 can choose the wrong magnetic order, or give one to a crystal that really has none."], "structure": {"cell": {"a": 4.164, "b": 12.519, "c": 5.9}, "sites": [["Mg", "4d", 0, 0.3338, 0], ["Mn", "2a", 0, 0, -0.0005], ["Se", "2b", 0, 0.5, 0.2555], ["Se", "4d", 0, 0.1653, 0.2475]], "relaxed_in": "r²SCAN+rVV10", "starting_structure": "a calculated one from the Alexandria database"}, "values": {"electron_mass_mₑ": 0.58, "electron_masses_by_direction_mₑ": {"along a": 0.55, "along c": 0.56, "along b": 0.64}, "electron_density_of_states_mass_mₑ": 0.6, "effective_density_of_conduction_states_at_300_K_per_cm3": 1.2e+19, "distance_to_the_next_conduction_band_of_its_spin_eV": 0.13, "hole_mass_mₑ": 2.4, "hole_masses_by_direction_mₑ": {"along b": 1.4, "along c": 2.4, "along a": 6.6}, "hole_density_of_states_mass_mₑ": 3.2, "effective_density_of_valence_states_at_300_K_per_cm3": 1.5e+20, "distance_to_the_next_valence_band_of_its_spin_eV": 0.04}, "ground_state": {"method": "r²SCAN+rVV10", "program": "dft", "energy_above_hull_meV_per_atom": 32, "magnetic_order": "antiferromagnetic"}, "notes_on_the_results": {"notes": ["The magnetic cell is twice as large as the crystal's primitive cell. That folds the bands, so the next band can be the same one, brought from another wavevector."]}, "run_times": {"this_property": ["r²SCAN+rVV10 single point with band energies, 6 runs (12 atoms, 147 k-points, spin-polarised): from 23 s (bands at 40 k-points) to 86 s (bands at 320 k-points) on 16 vCPUs (AMD EPYC), summing to 5.7 min.", "BoltzTraP2, band interpolation and Boltzmann transport (12 atoms, 14 bands, 619 irreducible k-points): 29 s on 4 vCPUs (AMD EPYC).", "Together these used 93 vCPU-minutes."]}}